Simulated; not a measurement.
{"material": "amorphous SiO₂/largely crystalline HfO₂ with an oxide layer of 75% Ho and 25% Ge", "family": "dipole layers between amorphous silica and largely crystalline hafnia", "design": {"dopant": "Ho", "codopant": "Ge", "share": 25}, "added_cations_1e14_per_cm2": {"Ge": 1.81, "Ho": 5.44}, "method": "Learned potentials made this structure. NEP89 quenched the two films, and PET-MAD relaxed them, and then, with every mass set to 25 u, melted the middle of the stack at 5000 K, held it at 3200 K for 4.5 ps, cooled it to 1400 K in 9 ps and then to 100 K, and relaxed it. r²SCAN in our DFT code at 500 eV (PAW, Γ point, dipole correction) then relaxed it for up to 12 steps, towards 0.12 eV/Å. Atoms tagged 0 stayed where the potentials put them, and those tagged 2 moved as one body. The undoped stacks' and crystalline oxides' values were calculated beforehand in our DFT code, with the same PAW files. A threshold shift is the vacuum step of a blank, which is the same stack with a layer of HfO₂, less this stack's. The learned potential is poor for open 4f shells, so it melted Y in place of Ho, and only the DFT relaxation tells the two apart. There Ho is trivalent, with its 4f electrons held in the core, so their levels are left out of the gap.", "check_against_measurements": "This method missed its check: for six elements, differences between mean shifts were 0.32 V off, where 0.25 was allowed and predicting no change gives 0.44. That supports a large change's direction, and not its size. The other quantities are unchecked. No measured shift was compared for Ge. No measured shift was compared for Ho.", "limits": "There is no silicon channel, gate metal or fixed charge, and the layer was put at the interface by hand. The potentials have no explicit long-range electrostatics. PET-MAD's energies favour large dipoles more than r²SCAN's do, so it probably exaggerates differences between layers. The slab's free faces can set its gap. The melt's height is fixed by an assumed volume for each oxide, which the added thickness mostly repeats.", "note": "This is one small glass. Its step scatters from glass to glass by 0.6 to 1.2 V, depending on the layer, so only the mean of many is a prediction. A state's shares are as our DFT code divides it among the atoms, and another division would give other shares.", "caution": "Some of these results are doubtful; see the notes after them.", "zero_of_the_shifts": "The blank only adds HfO₂ to HfO₂, which should shift nothing, yet its vacuum step lies 0.26 ± 0.05 V from that of the stack with no layer, for an unknown cause. So the zero of these shifts is unsure by about that much, and those from the blank were mostly more negative than the measured ones.", "threshold_shift_of_all_cells_V": {"mean": -0.332, "standard_error": 0.077, "cells": 127, "mean_from_the_stack_with_no_layer": -0.067}, "r2SCAN": {"vacuum_step_hafnia_less_silica_eV": -0.785, "slab_gap_eV": 4.069, "highest_filled_state_shares": {"O": 0.95, "Si": 0.0, "Hf": 0.05, "Ge": 0.0, "Ho": 0.0}, "lowest_empty_state_shares": {"O": 0.41, "Si": 0.0, "Hf": 0.58, "Ge": 0.0, "Ho": 0.01}, "threshold_shift_V": 0.331, "largest_force_left_eV_per_angstrom": 0.105, "dopants": {"Ge": {"effective_coordination_number": 4.9, "oxygen_bond_angstrom": 1.824, "share_of_its_oxygens_on_Si": 0.56, "share_of_its_oxygens_on_Hf": 0.56}, "Ho": {"effective_coordination_number": 5.22, "oxygen_bond_angstrom": 2.245, "share_of_its_oxygens_on_Si": 0.62, "share_of_its_oxygens_on_Hf": 0.54}}, "Si_O_Si_bridges": 39, "oxygens_on_one_Si": 19, "O_O_bonds": 0}, "structure_from_the_learned_potentials": {"cell_angstrom": [10.5, 10.5, 30.0], "elements": "O O Si Si Si O O O Si O O Si O O Si O Si O Si Si O O O O O Si O Si O O O O Si O Si Si O O Si O O O O Si O O O O O O Si O O Si O O O O O O Si O Si O Si Si O O O Si Si O O O O O O O Hf O O Hf O Hf O Hf Hf O Hf O Hf Hf O O Hf O O O Hf O O O O O O Hf O O Hf O O Hf O O Hf O Hf O Hf O Hf Hf Hf O Hf O Hf O O O Hf O O O O O O O O O Hf O O Hf O O O Ge O Ho O O Ho O O O O Ho O Ho Ge Ho O Ho O", "tags": "111000111001100110111010000111100000001000100111101011110011111010111000221111211121221112211211222122211221112111112111122122111212121122111112111111111111111111111", "positions_angstrom": [[4.379, 9.019, 10.46], [1.176, 0.335, 13.79], [1.528, 6.439, 11.577], [5.177, 0.056, 7.187], [10.236, 8.836, 7.573], [8.065, 0.122, 8.886], [5.849, 5.847, 10.696], [1.466, 0.38, 11.083], [6.862, 0.94, 15.011], [1.141, 4.42, 7.966], [4.697, 5.555, 6.006], [2.272, 5.195, 14.112], [4.831, 8.47, 17.234], [2.021, 5.082, 5.602], [1.091, 3.98, 6.4], [0.182, 7.102, 12.244], [3.924, 8.559, 11.932], [6.965, 6.523, 7.15], [9.401, 0.012, 9.82], [4.918, 4.79, 9.881], [1.178, 6.143, 9.995], [5.476, 10.496, 8.75], [8.089, 6.671, 9.586], [4.266, 1.364, 6.788], [8.49, 2.088, 7.157], [3.159, 6.142, 6.132], [2.283, 10.496, 5.816], [5.01, 0.001, 10.24], [0.338, 3.426, 15.919], [10.301, 1.39, 9.525], [8.039, 4.51, 11.366], [9.384, 10.019, 6.777], [2.674, 8.983, 6.33], [4.204, 9.258, 6.907], [2.622, 1.268, 6.8], [8.585, 3.684, 6.813], [8.774, 4.814, 7.994], [2.877, 6.382, 7.719], [1.42, 1.375, 9.759], [6.706, 0.15, 6.581], [2.934, 7.616, 5.448], [1.292, 8.655, 7.162], [6.662, 2.316, 15.877], [8.154, 0.487, 7.308], [1.854, 2.555, 6.222], [7.854, 7.163, 12.054], [3.35, 5.05, 9.693], [8.956, 0.075, 11.366], [3.882, 1.137, 10.326], [9.471, 7.399, 7.38], [3.466, 2.496, 11.076], [7.084, 4.106, 6.223], [0.789, 5.517, 14.716], [1.506, 10.286, 15.306], [7.279, 1.251, 13.469], [6.171, 0.328, 11.252], [10.009, 3.853, 5.967], [5.543, 4.683, 8.37], [2.777, 7.452, 11.727], [1.999, 5.151, 12.479], [7.485, 5.954, 10.927], [5.629, 10.393, 15.023], [2.205, 0.519, 12.533], [2.164, 1.002, 8.36], [9.897, 4.622, 14.979], [2.068, 5.464, 8.783], [2.998, 1.975, 12.562], [2.037, 2.803, 10.294], [5.242, 8.257, 12.837], [8.352, 6.4, 8.012], [6.032, 5.204, 6.896], [10.206, 9.215, 9.153], [9.346, 3.275, 22.907], [1.84, 10.136, 22.288], [10.337, 2.047, 18.506], [7.209, 8.404, 16.21], [4.144, 2.473, 17.132], [10.18, 4.884, 20.842], [3.282, 8.536, 22.737], [1.984, 1.117, 16.17], [5.086, 3.3, 19.766], [6.039, 2.551, 18.04], [9.924, 8.62, 24.552], [5.91, 3.637, 21.694], [1.87, 1.541, 24.213], [3.051, 1.5, 22.55], [7.595, 6.209, 16.662], [4.967, 5.596, 21.726], [2.228, 10.348, 20.171], [4.1, 3.318, 22.703], [8.657, 1.357, 22.703], [9.104, 0.608, 19.389], [9.821, 7.47, 19.71], [6.781, 4.692, 23.448], [5.821, 10.205, 21.506], [1.979, 1.766, 20.738], [9.736, 6.97, 22.666], [7.183, 7.683, 24.478], [5.908, 6.556, 23.527], [0.356, 9.973, 19.432], [9.851, 10.111, 22.412], [1.475, 3.492, 22.414], [1.951, 8.588, 24.367], [6.731, 1.858, 21.904], [3.268, 9.834, 12.693], [0.597, 6.862, 24.127], [1.694, 6.752, 22.428], [5.847, 0.436, 17.935], [3.678, 7.944, 18.806], [2.433, 5.118, 20.618], [1.863, 4.967, 24.436], [0.058, 8.339, 18.158], [9.575, 1.8, 20.939], [9.475, 7.458, 16.66], [6.696, 9.142, 18.213], [7.45, 10.122, 20.143], [8.69, 5.18, 22.668], [7.874, 2.016, 18.487], [0.552, 3.082, 20.213], [1.792, 3.557, 18.626], [6.332, 6.5, 20.27], [2.994, 5.112, 22.728], [0.482, 3.324, 24.108], [6.087, 6.207, 15.374], [8.353, 8.479, 23.073], [9.866, 1.359, 24.395], [0.808, 6.496, 20.569], [7.346, 4.753, 20.807], [2.84, 9.777, 18.371], [7.35, 10.273, 23.071], [3.569, 4.47, 19.05], [9.887, 5.15, 24.448], [5.482, 8.543, 19.798], [5.367, 8.328, 22.29], [7.418, 6.953, 21.995], [2.864, 8.397, 20.723], [3.912, 6.703, 23.788], [4.278, 10.46, 22.975], [1.692, 7.152, 18.702], [8.766, 9.627, 17.879], [2.123, 3.124, 16.616], [4.162, 0.544, 20.646], [8.869, 4.64, 16.357], [0.658, 10.209, 24.001], [4.75, 3.483, 10.898], [2.832, 3.773, 14.748], [3.474, 6.206, 14.527], [8.875, 9.084, 15.869], [3.299, 4.905, 17.118], [9.06, 2.407, 16.658], [8.905, 8.686, 14.013], [7.231, 6.989, 18.527], [4.04, 0.203, 16.724], [8.311, 0.356, 15.628], [9.377, 3.419, 13.949], [8.863, 5.907, 14.373], [0.201, 9.634, 16.068], [7.24, 9.588, 12.493], [2.799, 9.314, 15.404], [8.507, 2.568, 12.254], [9.234, 7.116, 13.213], [4.859, 4.483, 15.666], [6.321, 4.471, 17.398], [4.784, 7.972, 14.996], [4.605, 6.181, 19.174]]}, "structure_after_r2SCAN": {"cell_angstrom": [10.5, 10.5, 30.0], "elements": "O O Si Si Si O O O Si O O Si O O Si O Si O Si Si O O O O O Si O Si O O O O Si O Si Si O O Si O O O O Si O O O O O O Si O O Si O O O O O O Si O Si O Si Si O O O Si Si O O O O O O O Hf O O Hf O Hf O Hf Hf O Hf O Hf Hf O O Hf O O O Hf O O O O O O Hf O O Hf O O Hf O O Hf O Hf O Hf O Hf Hf Hf O Hf O Hf O O O Hf O O O O O O O O O Hf O O Hf O O O Ge O Ho O O Ho O O O O Ho O Ho Ge Ho O Ho O", "tags": "111000111001100110111010000111100000001000100111101011110011111010111000221111211121221112211211222122211221112111112111122122111212121122111112111111111111111111111", "positions_angstrom": [[4.34, 8.899, 10.357], [1.244, 0.126, 13.728], [1.573, 6.335, 11.575], [5.177, 0.056, 7.187], [10.236, 8.836, 7.573], [8.065, 0.122, 8.886], [5.87, 5.767, 10.716], [1.476, 0.311, 11.046], [7.03, 0.775, 14.91], [1.141, 4.42, 7.966], [4.697, 5.555, 6.006], [2.366, 5.019, 14.044], [4.957, 8.235, 17.077], [2.021, 5.082, 5.602], [1.091, 3.98, 6.4], [0.238, 6.971, 12.259], [3.973, 8.448, 11.861], [6.965, 6.523, 7.15], [9.395, -0.008, 9.82], [4.916, 4.75, 9.881], [1.183, 6.115, 9.993], [5.476, 10.496, 8.75], [8.085, 6.641, 9.587], [4.266, 1.364, 6.788], [8.49, 2.088, 7.157], [3.159, 6.142, 6.132], [2.283, 10.496, 5.816], [4.996, -0.117, 10.228], [0.467, 3.197, 15.805], [10.289, 1.387, 9.56], [8.076, 4.405, 11.3], [9.384, 10.019, 6.777], [2.674, 8.983, 6.33], [4.204, 9.258, 6.907], [2.622, 1.268, 6.8], [8.585, 3.684, 6.813], [8.774, 4.814, 7.994], [2.877, 6.382, 7.719], [1.414, 1.345, 9.761], [6.706, 0.15, 6.581], [2.934, 7.616, 5.448], [1.292, 8.655, 7.162], [6.842, 2.133, 15.783], [8.154, 0.487, 7.308], [1.854, 2.555, 6.222], [7.892, 7.03, 12.06], [3.354, 5.03, 9.681], [8.955, 0.012, 11.358], [3.908, 1.057, 10.337], [9.471, 7.399, 7.38], [3.484, 2.416, 11.069], [7.084, 4.106, 6.223], [0.896, 5.337, 14.675], [1.631, 10.036, 15.213], [7.42, 1.139, 13.376], [6.162, 0.121, 11.25], [10.009, 3.853, 5.967], [5.543, 4.683, 8.37], [2.814, 7.346, 11.745], [2.059, 5.01, 12.415], [7.508, 5.86, 10.911], [5.821, 10.198, 14.863], [2.255, 0.403, 12.481], [2.164, 1.002, 8.36], [10.022, 4.408, 14.894], [2.068, 5.464, 8.783], [3.007, 1.875, 12.544], [2.064, 2.751, 10.292], [5.299, 8.123, 12.738], [8.352, 6.4, 8.012], [6.032, 5.204, 6.896], [10.206, 9.215, 9.153], [9.472, 2.997, 22.762], [1.966, 9.858, 22.143], [10.458, 1.804, 18.356], [7.323, 8.182, 16.094], [4.305, 2.219, 16.916], [10.325, 4.628, 20.694], [3.409, 8.258, 22.592], [2.127, 0.857, 16.074], [5.21, 3.043, 19.621], [6.172, 2.318, 17.883], [10.05, 8.342, 24.407], [6.032, 3.356, 21.554], [1.997, 1.263, 24.068], [3.178, 1.221, 22.405], [7.704, 5.963, 16.527], [5.089, 5.322, 21.587], [2.344, 10.085, 20.025], [4.226, 3.04, 22.558], [8.783, 1.079, 22.557], [9.237, 0.363, 19.237], [9.968, 7.232, 19.594], [6.907, 4.414, 23.302], [5.944, 9.939, 21.362], [2.082, 1.484, 20.612], [9.863, 6.692, 22.521], [7.309, 7.404, 24.333], [6.034, 6.278, 23.382], [0.498, 9.731, 19.248], [9.977, 9.833, 22.267], [1.601, 3.214, 22.268], [2.078, 8.309, 24.222], [6.856, 1.585, 21.755], [3.368, 9.765, 12.591], [0.723, 6.584, 23.982], [1.82, 6.473, 22.283], [5.988, 0.199, 17.77], [3.811, 7.709, 18.656], [2.558, 4.846, 20.472], [1.989, 4.689, 24.291], [0.19, 8.072, 18.018], [9.727, 1.52, 20.802], [9.58, 7.212, 16.551], [6.816, 8.894, 18.083], [7.586, 9.865, 20.002], [8.816, 4.901, 22.523], [7.996, 1.776, 18.362], [0.693, 2.819, 20.088], [1.96, 3.247, 18.505], [6.444, 6.236, 20.138], [3.12, 4.834, 22.583], [0.609, 3.046, 23.962], [6.19, 5.984, 15.242], [8.479, 8.201, 22.928], [9.992, 1.081, 24.25], [0.954, 6.243, 20.42], [7.459, 4.485, 20.655], [3.036, 9.568, 18.241], [7.476, 9.994, 22.926], [3.706, 4.22, 18.918], [10.013, 4.872, 24.303], [5.586, 8.314, 19.659], [5.493, 8.049, 22.145], [7.544, 6.683, 21.852], [2.969, 8.124, 20.573], [4.038, 6.425, 23.643], [4.404, 10.182, 22.83], [1.828, 6.903, 18.535], [8.886, 9.384, 17.738], [2.258, 2.866, 16.487], [4.279, 0.3, 20.534], [8.984, 4.38, 16.259], [0.784, 9.931, 23.856], [4.742, 3.428, 10.875], [2.934, 3.59, 14.641], [3.582, 6.011, 14.452], [8.993, 8.874, 15.793], [3.416, 4.65, 17.002], [9.206, 2.173, 16.558], [8.995, 8.525, 13.957], [7.337, 6.752, 18.399], [4.194, -0.042, 16.564], [8.463, 0.166, 15.522], [9.536, 3.266, 13.789], [8.953, 5.709, 14.331], [0.342, 9.372, 15.978], [7.271, 9.476, 12.507], [2.94, 9.079, 15.259], [8.614, 2.451, 12.137], [9.28, 6.951, 13.191], [4.958, 4.276, 15.545], [6.417, 4.26, 17.265], [4.904, 7.724, 14.875], [4.721, 5.942, 19.046]]}, "notes_on_the_results": {"known_limit": "Where our DFT code holds a lanthanide's 4f shell in the core, it uses pslibrary's PAW files with an added f projector. That projector was set by agreement with VASP, so a repeat in VASP isn't wholly independent. "}, "run_times": ["melt and quench of 2 cells with the learned potential PET-MAD, 64 runs (165 atoms): 2,125 to 6,753 s each on 4 vCPUs (AMD EPYC, Intel Xeon).", "r²SCAN relaxation in our DFT code, 128 runs (165 atoms): 125 to 867 s each on 16 vCPUs (AMD EPYC, Intel Xeon).", "HSE06 single point in our DFT code, 4 runs (165 atoms): 452 to 1,089 s each on 16 vCPUs (AMD EPYC, Intel Xeon)."]}